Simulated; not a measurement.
{"film": "amorphous InGaZnO₄ of low density (4.75 g/cm³)", "defect": "an oxygen vacancy", "series": "Oxygen vacancies in amorphous InGaZnO₄ of low density (4.75 g/cm³), from site to site", "method": "Plane-wave PAW DFT in our DFT code, at the one k-point (¼, ¼, ¼) and at the film's own fixed lattice. r²SCAN found the structures, with the middle of a smooth cutoff at 330 eV in the searches and then at 540 eV. HSE06, DD-PBE0 and HISS are single points at those structures, at 510 eV. DD-PBE0 has 1/ε∞ = 0.337 of exact exchange, by the film's calculated ε∞, and HISS is a double range-separated hybrid. An even number of electrons was relaxed without spin, and then tested for a lower magnetic state in r²SCAN, but in the hybrids only at saddles with a narrow gap. \"HSE06, relaxed\" is no single point, but has each structure converged again in HSE06. At each charge DFT relaxed starting structures about the site, and for a full shell that stayed there a learned potential proposed more. The lowest form at the site was taken, which needn't be the lowest in the cell. Where hops were searched, it then settled, step by step, into any lower minimum that it reaches with its electrons kept, either over less than 0.2 eV or, if that minimum is no hop away, by a way no higher than its lowest hop. Values are for the settled form unless they say otherwise. A vacancy lies at that O site of the perfect film which is left over when all O are matched to those by the least movement, so it can move while trapped electrons stay on some of the same metals. An ionised one often settles at another site, and its main level then includes that move. Annealing, which wasn't done, would let an ionised one find lower sites and the glass close up further about it, and so raise its levels. A formation energy has the Fermi level at the conduction edge, counts O from ½O₂ and H from ½H₂ at rest, and has Kumagai and Oba's correction for a charge's images. A level (q/q′) is the Fermi level at which those charges tie. Levels are counted from the same method's conduction edge in the perfect cell, with its atoms at rest, so a negative one is in the gap and a positive one in the band. That edge is at Γ, from a 2×2×2 mesh. Electrons that spread over more than a quarter of the atoms are the band's, and give no value. Atoms' shares and charges, lengths and harmonic wavenumbers are r²SCAN's. A free energy adds the ideal gas and three modes for each atom that comes or goes, and no other change in the film's vibrations or edges. To see whether the glass itself had relaxed, each full shell's form was undone, with any missing O put back in the best of up to 25 holes. A form one hop away wasn't, and may include such a gain. It's the end of one of the lowest few hops, and others may end lower. In, Ga and Zn count as bonded to O within 2.65, 2.35 and 2.5 Å, and to H within 2.45, 2.2 and 2.25. A bond to O is broken or made if it passes that by 0.15 Å on both sides. Coordinates are in Å from the O, the vacant site, the H or the middle of two H.", "film's_making": "The film is modelled by 8 cubic, periodic and stoichiometric cells of 168 atoms, with no surface and no hydrogen of their own. A learned potential cooled each from a melt, at 10 K/ps from 1,900 to 700 K, in a swollen box that it then released, which left it less dense, with wider voids. r²SCAN relaxed the cells to zero pressure, though a cube keeps a shear stress of about 1 GPa, and aged them: it put a vacancy (neutral, and +2) or a proton at each O, or a hydride beside each metal atom, relaxed, undid that and relaxed again, and kept any form that was over 0.04 eV lower with no O–O or metal–metal bond. A wider search can still find lower ones. A sputtered or ALD film isn't made so, and its structure may differ.", "known_errors": "At 34 sites r²SCAN's search was repeated with twice the effort and another seed. Of their 60 forms, 49 kept their energy within 0.05 eV. Seven came out lower, by up to 0.4 eV (about 30% of r²SCAN's gap), and four higher, by up to 0.75. Forms in five compositions were relaxed again in cells eight times as large, in r²SCAN at the lower cutoff and with no new search. Some bare vacancies then gave their electrons to the band, and fell by 0.4 to 1.5 eV (30% of r²SCAN's gap or more), so the small cell can hold forms that a film wouldn't. They were all three neutral ones whose filled level lay within 0.3 eV of the conduction edge, three of 13 from there to 0.7, and seven of nine at +1 within 0.6, but none of 13 deeper forms. With electrons kept at the defect, 39 levels moved by 0.05 eV (root mean square; 4% of that gap), and 81 formation energies by 0.06, but 20 others, in which more than five atoms move over 0.5 Å, by 0.18 (15%). At the same structures, 16 r²SCAN levels differed in VASP by 0.04 eV, and 40 formation energies by 0.07 (root mean squares; 3 and 5% of the gap). From each method's conduction edge, 29 levels lay on average 0.57 eV higher in r²SCAN than in the RPA with G₀W₀'s edge, and 0.40 higher in HSE06 (19 and 14% of G₀W₀'s gap). DD-PBE0's and HISS's differed from the RPA's by 2 and 5% of it (root mean squares), though their gaps are 17% wider. Where the ionised vacancy barely stays at its site, how far it settles depends on the search. ", "lab_check": "We found no measured thermodynamic level or formation energy of this defect in an amorphous film, so those and their trends with composition are unchecked. In crystalline ZnO, each method makes the vacancy deep, with no stable +1 charge, as is observed. Its filled level's depth there was 32% (1.0 eV) less than its absorption peak's energy in HSE06, which misses our bar of 0.8 eV, and 9 to 11% less in DD-PBE0 and HISS. With no bar set, 53 neutral vacancies' filled levels in amorphous InGaZnO₄ were compared with the mean optical depths of states in two sorts of transistor, which were put down to vacancies only by comparison with DFT. On average HSE06's were 17 and 31% too shallow, DD-PBE0's 36 and 13% too deep, and HISS's within 15%. HSE06's gap of amorphous InGaZnO₄ is 21% under measured ones, and DD-PBE0's and HISS's are 8 to 9% over.", "cell": {"atoms": "In24 Ga24 Zn24 O96", "side_Å": 13.91, "film's_density_g/cm³": 4.75}, "site": "cell 2, site 127 (InGa2), an O that was chosen at random, apart from its cell's others", "that_O_in_the_perfect_film": {"its_metals_(and_how_many_O_each_has)": "Ga at 1.86 Å (4 O), Ga at 1.89 Å (4 O), In at 2.23 Å (5 O)", "Bader_charge_e": -1.32, "electron's_potential_energy_over_the_mean_at_O_eV": -0.29, "atoms_within_3.5_Å_xyz": "O 0.00 0.00 0.00; Ga -0.01 1.86 0.09; Ga 1.61 -0.87 -0.45; In -1.26 -1.12 -1.46; O 0.69 -2.08 -1.49; O -1.04 2.13 1.55; O 2.29 0.38 -1.64; O -0.28 2.55 -1.62; O -2.47 -1.89 0.05; Zn -1.75 -1.88 1.79; O 1.74 2.61 0.47; O 2.60 -1.70 0.85; Zn -0.67 0.99 3.04; O -2.04 0.28 -2.76"}, "cell's_gap_eV": {"r²SCAN": 1.58, "HSE06": 2.71, "DD-PBE0": 4.26, "HISS": 3.59, "HSE06, relaxed": 2.72}, "calculated_static_permittivity_in_the_correction": 8.0, "charges": [{"charge": "+2", "starting_structures": "26, of which 2 went to another place or bonding", "film's_change": {"furthest_move": "Ga by 1.00 Å", "move_over_0.5_Å": "2 Ga and 1 O", "bonds_broken": "1 In–O", "bonds_made": "2 Ga–O"}, "atoms_within_3.5_Å_xyz": "O 0.47 -1.97 -1.08; In -1.46 -1.27 -1.55; Ga 2.13 -1.26 -0.73; O 2.13 0.32 -1.67; Ga -0.23 2.82 0.22; O -1.03 2.26 1.72; O -0.11 2.55 -1.62; O -2.50 -1.93 0.10; Zn -0.66 0.95 3.06; Zn -1.77 -2.04 1.86; Zn 2.18 2.15 -1.20; O 1.66 2.81 0.52; O 2.67 -1.77 0.93; O -2.02 0.28 -2.72", "formation_energy_eV": {"r²SCAN": 4.13, "HSE06": 4.32, "DD-PBE0": 5.57, "HISS": 5.13, "HSE06, relaxed": 4.37}, "of_which_the_images'_correction_in_r²SCAN_eV": 0.59, "a_lower_form_one_hop_away": {"hop": "the vacancy moves", "barrier_in_r²SCAN_eV": 0.41, "formation_energy_eV": {"r²SCAN": 3.74, "HSE06": 4.04, "DD-PBE0": 5.4, "HISS": 5.01, "HSE06, relaxed": 4.08}}}, {"charge": "+1", "starting_structures": "6, of which 3 gave electrons to the conduction band", "trapped_electrons": {"of_the_highest_filled_level": "Ga with 3 O has 26% (and gains 0.44 e), In with 4 O has 14% (and gains 0.21 e)", "closest_of_those_metals": "Ga–In at 3.49 Å, against 3.59 in the perfect film"}, "film's_change": {"furthest_move": "Ga by 0.72 Å", "move_over_0.5_Å": "1 Ga and 1 O", "bonds_made": "1 Ga–O"}, "trapped_electrons'_Kohn–Sham_level_eV": {"r²SCAN": -1.0, "HSE06": -1.5, "DD-PBE0": -2.78, "HISS": -1.96, "HSE06, relaxed": -1.52}, "formation_energy_eV": {"r²SCAN": 4.63, "HSE06": 4.72, "DD-PBE0": 5.44, "HISS": 5.39, "HSE06, relaxed": 4.74}, "of_which_the_images'_correction_in_r²SCAN_eV": 0.17}, {"charge": "0", "starting_structures": "31, of which 2 gave electrons to the conduction band", "trapped_electrons": {"of_the_highest_filled_level": "Ga with 3 O has 23% (and gains 0.72 e), In with 4 O has 16% (and gains 0.45 e)", "closest_of_those_metals": "Ga–In at 2.81 Å, against 3.59 in the perfect film"}, "film's_change": {"furthest_move": "Ga by 0.79 Å", "move_over_0.5_Å": "1 Ga and 1 O", "bonds_made": "1 Ga–O"}, "atoms_within_3.5_Å_xyz": "Ga -0.14 1.51 -0.06; In -1.12 -0.82 -1.28; O 0.73 -1.98 -1.24; O -1.04 1.97 1.47; Ga 2.28 -1.23 -0.71; O 2.34 0.36 -1.67; O 1.59 2.45 0.46; O -2.39 -1.86 0.10; O -0.25 2.54 -1.69; Zn -1.76 -1.94 1.87; Zn -0.67 0.95 3.04; O 2.75 -1.77 0.97", "trapped_electrons'_Kohn–Sham_level_eV": {"r²SCAN": -1.01, "HSE06": -1.62, "DD-PBE0": -2.91, "HISS": -2.1, "HSE06, relaxed": -1.67}, "formation_energy_eV": {"r²SCAN": 4.0, "HSE06": 3.83, "DD-PBE0": 3.96, "HISS": 4.23, "HSE06, relaxed": 3.83}, "a_lower_form_one_hop_away": {"hop": "the vacancy moves", "barrier_in_r²SCAN_eV": 0.71, "formation_energy_eV": {"r²SCAN": 3.74, "HSE06": 3.53, "DD-PBE0": 3.65, "HISS": 3.93, "HSE06, relaxed": 3.52}}}], "level_(+2/0)_from_the_conduction_edge_eV": {"r²SCAN": -0.06, "HSE06": -0.24, "DD-PBE0": -0.8, "HISS": -0.45, "HSE06, relaxed": -0.27}, "that_level_with_the_lower_forms_one_hop_away_eV": {"r²SCAN": 0.0, "HSE06": -0.26, "DD-PBE0": -0.88, "HISS": -0.54, "HSE06, relaxed": -0.28}, "stable_charge_at_the_conduction_edge,_before_any_hop": {"r²SCAN": "0", "HSE06": "0", "DD-PBE0": "0", "HISS": "0", "HSE06, relaxed": "0"}, "those_methods_agree_on_it": true, "levels_with_every_charge_at_the_chosen_site_eV": {"(+2/+1)": {"r²SCAN": 0.5, "HSE06": 0.4, "DD-PBE0": -0.13, "HISS": 0.26, "HSE06, relaxed": 0.37}, "(+1/0)": {"r²SCAN": -0.63, "HSE06": -0.89, "DD-PBE0": -1.48, "HISS": -1.16, "HSE06, relaxed": -0.92}}, "correlation_energy_U_there,_the_second_electron's_level_less_the_first's_eV": {"r²SCAN": -1.13, "HSE06": -1.28, "DD-PBE0": -1.35, "HISS": -1.42, "HSE06, relaxed": -1.28}, "note_on_the_runs": "A run of rough relaxations has up to four, with the time of all and the steps of the longest.", "run_times": ["rough r²SCAN relaxations of a search, in our DFT code, 21 runs (167 to 168 atoms): 73 to 510 s each on 8 vCPUs (AMD EPYC, Intel Xeon).", "relaxations with a learned potential, and not DFT, 2 runs (167 atoms): 4 to 7 s each on one shared H100.", "r²SCAN relaxation and single point, in our DFT code, 3 runs (167 atoms): 281 to 742 s each on 8 vCPUs (AMD EPYC).", "single points in HSE06, DD-PBE0, HISS, with the search for lower states, in our DFT code, 4 runs (167 to 168 atoms): 40 to 152 s each on one H200.", "HSE06 relaxation and single point, in our DFT code, 4 runs (167 to 168 atoms): 22 to 58 s each on one H200.", "rough r²SCAN relaxations of a search, in our DFT code, 3 runs (167 atoms): 260 to 415 s each on 4 vCPUs (AMD EPYC).", "the molecule O₂ in each method, in our DFT code (2 atoms): 75 s on one H200.", "r²SCAN force constants by finite differences, in our DFT code (168 atoms): 276 s on 8 vCPUs (AMD EPYC).", "rough r²SCAN relaxations of a search, in our DFT code (168 atoms): 14 s on one H200.", "r²SCAN relaxation and single point, in our DFT code (168 atoms): 16 s on one H200.", "single points in r²SCAN, HSE06, DD-PBE0, HISS, with the search for lower states, in our DFT code (168 atoms): 138 s on one H200.", "single points in HSE06, with the search for lower states, in our DFT code (168 atoms): 42 s on one H200."]}